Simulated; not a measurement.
{"formula": "TiNi", "space_group": "Pm-3m", "property": "the elastic constants, and the bulk, shear and Young's moduli", "method": {"name": "small strains, starting from the crystal as relaxed in vdW-DF-cx", "program": "VASP 6.6.1", "run_in": "vdW-DF-cx", "as_run": ["VASP strained the relaxed crystal, in vdW-DF-cx."], "in_general": "The cell is strained slightly along each independent direction, its atoms are relaxed, and the elastic constants are read from the stresses, in the ground state's own method and magnetic order. The moduli are Hill's means for a dense polycrystal at 0 K. They say how a perfect crystal gives at first, and nothing of when it yields or breaks. Our DFT code, VASP or ABINIT gives the forces and stresses, and our own scripts fit the constants to them. Outside our DFT code they also relax the atoms, and they correct VASP's stress for its cutoff."}, "notes": ["VASP strained the relaxed crystal, in vdW-DF-cx."], "caution": "Some of these results are doubtful; see the notes after them.", "structure": {"cell": {"a": 2.975}, "sites": [["Ti", "1a", 0, 0, 0], ["Ni", "1b", 0.5, 0.5, 0.5]], "relaxed_in": "vdW-DF-cx", "starting_structure": "a calculated one from the Materials Project"}, "values": {"bulk_modulus_in_GPa": 175, "shear_modulus_in_GPa": 28, "Young's_modulus_in_GPa": 80}, "notes_on_the_results": {"notes": ["Elastic constants in GPa (atoms relaxed under strains of about 2%): C₁₁ = 190, C₁₂ = 167, C₄₄ = 50.1.", "A polycrystal, by Hill's mean: bulk modulus 175 GPa, shear modulus 28.1 GPa, Young's modulus 80.0 GPa, Poisson's ratio 0.42. The crystal is so anisotropic that the mean is only a rough guide, since Reuss's and Voigt's bounds put the shear modulus between 21.5 and 34.7 GPa."]}, "run_times": {"this_calculation": ["The learned potential PET-OMat, finite-difference Hessian to precondition DFT's relaxation, 2 runs (2 atoms): 1 s each on 4 vCPUs (AMD EPYC).", "VASP, vdW-DF-cx relaxation in a fixed cell for the elastic constants, 2 runs (2 atoms, 27×27×27 k-mesh, 1 step): 3.3 to 5.2 min each on 16 vCPUs (AMD EPYC).", "Together these used 2.3 vCPU-hours."]}}